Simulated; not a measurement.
{"formula": "Ag2NiI4", "space_group": "Fmm2", "property": "magnetic ground state among collinear orders", "method": {"name": "r²SCAN+U+rVV10 (U = 2.4 eV on Ni)", "program": "dft", "known_error": "On oxides and halides with a U in our tests, it told rightly whether a magnet has a net moment or is an antiferromagnet in 158 of 184, missed measured ordered moments by 0.3 μB on average, and gave an order to 10 of 11 that really have none. Its competing phases and elements may have used any of our builds. Put on one zero, their energies agreed within 0.13 meV per atom in nine of ten, but about one magnetic run in fifty ended in another state."}, "notes": ["The moments are spins alone, and a site's is that within a sphere whose radius is about 0.4 of its atom's shortest bond.", "A label such as I2 counts that element's sites, in the structure's order.", "The values with spin–orbit coupling rest on a further run, with no atom moved and the spins started along c. All the others leave it out.", "In our tests on five chlorides and bromides, the gap in r²SCAN with a U was up to 1.5 eV too narrow.", "With spin–orbit coupling a gap in r²SCAN+U+rVV10 is usually too narrow, so it needn't be nearer the real one than the gap without.", "With a U, an order of the d orbitals can distort a crystal far more than it really does."], "caution": "Some of these results are doubtful; see the notes after them.", "values": {"magnetic_order": "antiferromagnetic", "kind_of_order_is_decided_in_this_method": true, "net_moment_μB_per_formula_unit": 0.0, "site_moments_μB": {"Ni": [1.57, -1.57], "I2": [0.05, -0.05], "I1": [0.03, -0.03]}, "with_spin_orbit": {"sizes_of_spin_moments_μB": {"Ni": 1.56}}, "without_it_on_the_same_k_points": {"sizes_of_spin_moments_μB": {"Ni": 1.57}}, "list_of_orders": [{"order": "the ground state's order (spins opposed in half of the Ni–Ni pairs at 6.52 Å and half at 7.25 Å)", "energy_meV_per_magnetic_atom": -1.4}, {"order": "spins opposed in none of the Ni–Ni pairs at 6.52 Å and all at 7.25 Å", "energy_meV_per_magnetic_atom": -0.8}, {"order": "spins opposed in all of the Ni–Ni pairs at 6.52 Å and all at 7.25 Å", "energy_meV_per_magnetic_atom": -0.7}, {"order": "parallel spins", "energy_meV_per_magnetic_atom": 0}]}, "structure": {"cell": {"a": 9.046, "b": 9.399, "c": 11.343}, "sites": [["Ag", "8b", 0.25, 0.25, 0], ["Ni", "4a", 0, 0, 0.2351], ["I", "8c", 0, 0.2458, 0.6495], ["I", "8d", 0.2383, 0, 0.3646]], "relaxed_in": "r²SCAN+U+rVV10 (U = 2.4 eV on Ni)", "starting_structure": "a calculated one from the Alexandria database"}, "ground_state": {"method": "r²SCAN+U+rVV10", "program": "dft", "energy_above_hull_meV_per_atom": 70}, "notes_on_the_results": {"notes": ["By their coarse meshes of k-points, the list's energies can be several meV off.", "The crystal's relaxation began in space group I-42m with 7 atoms in the primitive cell, and didn't keep that symmetry.", "Spins are opposed in half of the Ni–Ni pairs at 6.52 Å and in half at 7.25 Å. The spins form alternating (1 1 −1) layers, 5.7 Å apart. In the usual tetragonal axes of the undistorted crystal, they are (101) layers. With its spins parallel, the net moment is 2.00 μB per formula unit, which counts the spin outside the spheres too.", "This is the lowest state found from six collinear starts. The list's distances and energies, per Ni, are from rougher runs with fewer k-points, on the structure relaxed from parallel spins. With the full k-points, and relaxed only where that promised a gain, this state lies 1.3 meV per Ni below parallel spins. Relaxing this order promised next to no gain, so its structure is the one to which the parallel start relaxed. The list leaves out further states, from 0.0 up.", "The electrons with a U may settle in several states, and this is the lowest that a search found in this cell. The orbitals with a U have less symmetry than the starting structure, and the atoms were free to follow. A run that starts from free atoms' orbitals, with high parallel spins, ends instead in a metal. That lies 70 meV per atom above the lowest state that a search of the orbitals finds, with both on a starting guess that a learned potential had relaxed and DFT hadn't."]}}